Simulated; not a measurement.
{"material": "amorphous Zn₀.₆Ta₀.₄O₁.₆ on GaN", "family": "amorphous insulators on GaN and silicon carbide", "design": {"channel": "GaN", "host": "Zn", "guest": "Ta", "share": 0.4, "nitrogen": 0}, "what": "one periodic stack of amorphous Zn₀.₆Ta₀.₄O₁.₆ and GaN(0001), with two interfaces", "formula": "Ga120Ta18Zn27H18N120O81", "method": "Quenched from the melt with the learned potential PET-MAD, and partly relaxed in r²SCAN with the channel's inner planes held. The barriers use this stack's line-up, HSE06 edges for the channel, and dielectric-dependent PBE0 edges for the vibrating glass. The channel is two mirrored halves, whose backs are capped with hydrogen and face each other across a gap.", "check_against_measurements": {"summary": "Barriers for holes were compared with 18 photoemission values from three groups, mostly of simple oxides on GaN. A change of insulator within one group's values was 0.63 eV off, against 1.03 eV for predicting no change, but among the metal oxides alone it was hardly better than predicting no change. Barriers for electrons failed the same check (1.6 eV off, no better than no change), and oxynitrides, the interface's own dipole and the other properties are unchecked.", "properties": {"barrier for holes": {"bar": "missed, with an error in a change of 0.63 eV, where 0.5 was allowed and predicting no change gives 1.03", "least_change_taken_as_resolved": "0.65 eV"}}, "failed": {"barrier for electrons": "an error in a change of 1.63 eV, against a bar of 0.50 and 1.60 for predicting no change"}}, "known_limit": "Against 12 measured cases on GaN and SiC, ten of this method's conduction edges were within about 0.8 eV, as often high as low. MgO's was about 3 eV too low, and that of an oxide of Al and Ti 1.5 eV too high. So a change in the barrier for electrons between insulators was no better than predicting none.", "caveats": ["By our own rule, a cell is partly crystallised if its cations' strongest Bragg peak is over half a perfect crystal's. Glassy ones have 0.15 to 0.4 of it, and some lie between.", "The hybrid's gaps of these glasses can miss those of real films by about 2 eV either way. Silica's is 9.9 eV against a measured 8.9 (Afanas'ev and Stesmans, 2000), and MgO's barriers on GaN are 2.3 eV for holes and 0.1 for electrons, against a measured 1.2 and 2.8 (Supardan and colleagues, 2019)."], "against_photoemission": "This very pair wasn't compared. In the check's ZnO on GaN, the barrier for holes is 0.71 eV below one group's measured value. This design may miss by another amount.", "quench_ps": 14.4, "partly_crystallised": false, "strongest_bragg_peak_of_the_cations": 0.315, "barriers_ev": {"electrons": 1.331, "holes": 0.746}, "r2scan_gap_at_one_k_point_ev": 2.245, "largest_force_left_ev_angstrom": 0.151, "structure_from_learned_potential": {"lattice_angstrom": [[9.567, 5.524, 0.0], [-9.567, 5.524, 0.0], [0.0, 0.0, 46.408]], "sites_fractional": [["Ga", 0.0045, 0.502, 0.6047], ["Ga", 0.1667, 0.8369, 0.6049], ["Ga", 0.9932, 0.0005, 0.6034], ["Ga", 0.1646, 0.3322, 0.6015], ["Ga", 0.3282, 0.6631, 0.602], ["Ga", 0.3329, 0.1682, 0.606], ["Ga", 0.4995, 0.5017, 0.6058], ["Ga", 0.6595, 0.8332, 0.6051], ["Ga", 0.4962, 0.9995, 0.6045], ["Ga", 0.6657, 0.333, 0.6045], ["Ga", 0.8305, 0.6669, 0.6043], ["Ga", 0.8307, 0.1661, 0.6022], ["N", 0.1639, 0.6697, 0.5901], ["N", 0.3326, 0.0035, 0.5909], ["N", 0.1654, 0.1643, 0.591], ["N", 0.3337, 0.498, 0.5899], ["N", 0.4943, 0.8331, 0.5904], ["N", 0.4995, 0.3342, 0.5915], ["N", 0.6653, 0.668, 0.591], ["N", 0.8264, 0.9975, 0.5898], ["N", 0.663, 0.1665, 0.5907], ["N", 0.8342, 0.5003, 0.5919], ["N", 0.9971, 0.8339, 0.5912], ["N", 0.9975, 0.334, 0.5897], ["Ga", 0.166, 0.6673, 0.5483], ["Ga", 0.3334, 0.0006, 0.5489], ["Ga", 0.1671, 0.1658, 0.5486], ["Ga", 0.3344, 0.5, 0.5481], ["Ga", 0.4999, 0.8338, 0.5485], ["Ga", 0.4997, 0.3335, 0.5492], ["Ga", 0.6663, 0.6668, 0.5489], ["Ga", 0.8321, 0.999, 0.5481], ["Ga", 0.6657, 0.1665, 0.5485], ["Ga", 0.8336, 0.5, 0.549], ["Ga", 0.9997, 0.8332, 0.5489], ["Ga", 0.9995, 0.3338, 0.5479], ["N", 0.0, 0.5, 0.5348], ["N", 0.1667, 0.8333, 0.5348], ["N", 0.0, 0.0, 0.5348], ["N", 0.1667, 0.3333, 0.5348], ["N", 0.3333, 0.6667, 0.5348], ["N", 0.3333, 0.1667, 0.5348], ["N", 0.5, 0.5, 0.5348], ["N", 0.6667, 0.8333, 0.5348], ["N", 0.5, 0.0, 0.5348], ["N", 0.6667, 0.3333, 0.5348], ["N", 0.8333, 0.6667, 0.5348], ["N", 0.8333, 0.1667, 0.5348], ["Ga", 0.0, 0.5, 0.4927], ["Ga", 0.1667, 0.8333, 0.4927], ["Ga", 0.0, 0.0, 0.4927], ["Ga", 0.1667, 0.3333, 0.4927], ["Ga", 0.3333, 0.6667, 0.4927], ["Ga", 0.3333, 0.1667, 0.4927], ["Ga", 0.5, 0.5, 0.4927], ["Ga", 0.6667, 0.8333, 0.4927], ["Ga", 0.5, 0.0, 0.4927], ["Ga", 0.6667, 0.3333, 0.4927], ["Ga", 0.8333, 0.6667, 0.4927], ["Ga", 0.8333, 0.1667, 0.4927], ["N", 0.1667, 0.6667, 0.4789], ["N", 0.3333, 1.0, 0.4789], ["N", 0.1667, 0.1667, 0.4789], ["N", 0.3333, 0.5, 0.4789], ["N", 0.5, 0.8333, 0.4789], ["N", 0.5, 0.3333, 0.4789], ["N", 0.6667, 0.6667, 0.4789], ["N", 0.8333, 1.0, 0.4789], ["N", 0.6667, 0.1667, 0.4789], ["N", 0.8333, 0.5, 0.4789], ["N", 0.0, 0.8333, 0.4789], ["N", 1.0, 0.3333, 0.4789], ["Ga", 0.1667, 0.6667, 0.4367], ["Ga", 0.3333, 1.0, 0.4367], ["Ga", 0.1667, 0.1667, 0.4367], ["Ga", 0.3333, 0.5, 0.4367], ["Ga", 0.5, 0.8333, 0.4367], ["Ga", 0.5, 0.3333, 0.4367], ["Ga", 0.6667, 0.6667, 0.4367], ["Ga", 0.8333, 1.0, 0.4367], ["Ga", 0.6667, 0.1667, 0.4367], ["Ga", 0.8333, 0.5, 0.4367], ["Ga", 0.0, 0.8333, 0.4367], ["Ga", 1.0, 0.3333, 0.4367], ["N", 0.0, 0.5, 0.4229], ["N", 0.1667, 0.8333, 0.4229], ["N", 0.0, 0.0, 0.4229], ["N", 0.1667, 0.3333, 0.4229], ["N", 0.3333, 0.6667, 0.4229], ["N", 0.3333, 0.1667, 0.4229], ["N", 0.5, 0.5, 0.4229], ["N", 0.6667, 0.8333, 0.4229], ["N", 0.5, 0.0, 0.4229], ["N", 0.6667, 0.3333, 0.4229], ["N", 0.8333, 0.6667, 0.4229], ["N", 0.8333, 0.1667, 0.4229], ["Ga", 0.0, 0.5, 0.3807], ["Ga", 0.1667, 0.8333, 0.3807], ["Ga", 0.0, 0.0, 0.3807], ["Ga", 0.1667, 0.3333, 0.3807], ["Ga", 0.3333, 0.6667, 0.3807], ["Ga", 0.3333, 0.1667, 0.3807], ["Ga", 0.5, 0.5, 0.3807], ["Ga", 0.6667, 0.8333, 0.3807], ["Ga", 0.5, 0.0, 0.3807], ["Ga", 0.6667, 0.3333, 0.3807], ["Ga", 0.8333, 0.6667, 0.3807], ["Ga", 0.8333, 0.1667, 0.3807], ["N", 0.1667, 0.6667, 0.3669], ["N", 0.3333, 1.0, 0.3669], ["N", 0.1667, 0.1667, 0.3669], ["N", 0.3333, 0.5, 0.3669], ["N", 0.5, 0.8333, 0.3669], ["N", 0.5, 0.3333, 0.3669], ["N", 0.6667, 0.6667, 0.3669], ["N", 0.8333, 1.0, 0.3669], ["N", 0.6667, 0.1667, 0.3669], ["N", 0.8333, 0.5, 0.3669], ["N", 0.0, 0.8333, 0.3669], ["N", 1.0, 0.3333, 0.3669], ["H", 0.3333, 1.0, 0.345], ["H", 0.1667, 0.1667, 0.345], ["H", 0.3333, 0.5, 0.345], ["H", 0.5, 0.8333, 0.345], ["H", 0.6667, 0.6667, 0.345], ["H", 0.6667, 0.1667, 0.345], ["H", 0.8333, 0.5, 0.345], ["H", 0.0, 0.8333, 0.345], ["H", 1.0, 0.3333, 0.345], ["Ga", 0.0064, 0.5033, 0.001], ["Ga", 0.1733, 0.8377, 0.9996], ["Ga", 0.0079, 0.0028, 0.0002], ["Ga", 0.1724, 0.3368, 0.9984], ["Ga", 0.3377, 0.6734, 0.9996], ["Ga", 0.3409, 0.1717, 0.9993], ["Ga", 0.5017, 0.4994, 0.9996], ["Ga", 0.6703, 0.833, 0.0009], ["Ga", 0.506, 0.0031, 0.9995], ["Ga", 0.67, 0.3359, 0.0008], ["Ga", 0.8413, 0.6684, 0.0006], ["Ga", 0.8379, 0.1689, 0.0001], ["N", 0.1717, 0.6718, 0.0145], ["N", 0.3387, 0.0037, 0.0133], ["N", 0.1723, 0.1699, 0.0132], ["N", 0.3369, 0.5054, 0.013], ["N", 0.5068, 0.8379, 0.014], ["N", 0.5035, 0.3355, 0.0148], ["N", 0.671, 0.666, 0.0132], ["N", 0.8393, 0.0015, 0.0138], ["N", 0.6719, 0.1688, 0.0136], ["N", 0.8377, 0.5003, 0.0144], ["N", 0.0059, 0.8366, 0.0138], ["N", 0.0054, 0.3349, 0.013], ["Ga", 0.1677, 0.6678, 0.056], ["Ga", 0.334, 0.0006, 0.0555], ["Ga", 0.1677, 0.1674, 0.0555], ["Ga", 0.3338, 0.5009, 0.0553], ["Ga", 0.5007, 0.8341, 0.0559], ["Ga", 0.5001, 0.3334, 0.0561], ["Ga", 0.667, 0.6661, 0.0556], ["Ga", 0.8343, 0.0002, 0.0558], ["Ga", 0.6672, 0.1667, 0.0558], ["Ga", 0.8337, 0.4998, 0.0561], ["Ga", 0.001, 0.8339, 0.0559], ["Ga", 0.0011, 0.3335, 0.0555], ["N", 0.0, 0.5, 0.0698], ["N", 0.1667, 0.8333, 0.0698], ["N", 0.0, 0.0, 0.0698], ["N", 0.1667, 0.3333, 0.0698], ["N", 0.3333, 0.6667, 0.0698], ["N", 0.3333, 0.1667, 0.0698], ["N", 0.5, 0.5, 0.0698], ["N", 0.6667, 0.8333, 0.0698], ["N", 0.5, 0.0, 0.0698], ["N", 0.6667, 0.3333, 0.0698], ["N", 0.8333, 0.6667, 0.0698], ["N", 0.8333, 0.1667, 0.0698], ["Ga", 0.0, 0.5, 0.1119], ["Ga", 0.1667, 0.8333, 0.1119], ["Ga", 0.0, 0.0, 0.1119], ["Ga", 0.1667, 0.3333, 0.1119], ["Ga", 0.3333, 0.6667, 0.1119], ["Ga", 0.3333, 0.1667, 0.1119], ["Ga", 0.5, 0.5, 0.1119], ["Ga", 0.6667, 0.8333, 0.1119], ["Ga", 0.5, 0.0, 0.1119], ["Ga", 0.6667, 0.3333, 0.1119], ["Ga", 0.8333, 0.6667, 0.1119], ["Ga", 0.8333, 0.1667, 0.1119], ["N", 0.1667, 0.6667, 0.1257], ["N", 0.3333, 1.0, 0.1257], ["N", 0.1667, 0.1667, 0.1257], ["N", 0.3333, 0.5, 0.1257], ["N", 0.5, 0.8333, 0.1257], ["N", 0.5, 0.3333, 0.1257], ["N", 0.6667, 0.6667, 0.1257], ["N", 0.8333, 1.0, 0.1257], ["N", 0.6667, 0.1667, 0.1257], ["N", 0.8333, 0.5, 0.1257], ["N", 0.0, 0.8333, 0.1257], ["N", 1.0, 0.3333, 0.1257], ["Ga", 0.1667, 0.6667, 0.1679], ["Ga", 0.3333, 1.0, 0.1679], ["Ga", 0.1667, 0.1667, 0.1679], ["Ga", 0.3333, 0.5, 0.1679], ["Ga", 0.5, 0.8333, 0.1679], ["Ga", 0.5, 0.3333, 0.1679], ["Ga", 0.6667, 0.6667, 0.1679], ["Ga", 0.8333, 1.0, 0.1679], ["Ga", 0.6667, 0.1667, 0.1679], ["Ga", 0.8333, 0.5, 0.1679], ["Ga", 0.0, 0.8333, 0.1679], ["Ga", 1.0, 0.3333, 0.1679], ["N", 0.0, 0.5, 0.1817], ["N", 0.1667, 0.8333, 0.1817], ["N", 0.0, 0.0, 0.1817], ["N", 0.1667, 0.3333, 0.1817], ["N", 0.3333, 0.6667, 0.1817], ["N", 0.3333, 0.1667, 0.1817], ["N", 0.5, 0.5, 0.1817], ["N", 0.6667, 0.8333, 0.1817], ["N", 0.5, 0.0, 0.1817], ["N", 0.6667, 0.3333, 0.1817], ["N", 0.8333, 0.6667, 0.1817], ["N", 0.8333, 0.1667, 0.1817], ["Ga", 0.0, 0.5, 0.2239], ["Ga", 0.1667, 0.8333, 0.2239], ["Ga", 0.0, 0.0, 0.2239], ["Ga", 0.1667, 0.3333, 0.2239], ["Ga", 0.3333, 0.6667, 0.2239], ["Ga", 0.3333, 0.1667, 0.2239], ["Ga", 0.5, 0.5, 0.2239], ["Ga", 0.6667, 0.8333, 0.2239], ["Ga", 0.5, 0.0, 0.2239], ["Ga", 0.6667, 0.3333, 0.2239], ["Ga", 0.8333, 0.6667, 0.2239], ["Ga", 0.8333, 0.1667, 0.2239], ["N", 0.1667, 0.6667, 0.2376], ["N", 0.3333, 1.0, 0.2376], ["N", 0.1667, 0.1667, 0.2376], ["N", 0.3333, 0.5, 0.2376], ["N", 0.5, 0.8333, 0.2376], ["N", 0.5, 0.3333, 0.2376], ["N", 0.6667, 0.6667, 0.2376], ["N", 0.8333, 1.0, 0.2376], ["N", 0.6667, 0.1667, 0.2376], ["N", 0.8333, 0.5, 0.2376], ["N", 0.0, 0.8333, 0.2376], ["N", 1.0, 0.3333, 0.2376], ["H", 0.3333, 1.0, 0.2596], ["H", 0.1667, 0.1667, 0.2596], ["H", 0.3333, 0.5, 0.2596], ["H", 0.5, 0.8333, 0.2596], ["H", 0.6667, 0.6667, 0.2596], ["H", 0.6667, 0.1667, 0.2596], ["H", 0.8333, 0.5, 0.2596], ["H", 0.0, 0.8333, 0.2596], ["H", 1.0, 0.3333, 0.2596], ["Zn", 0.258, 0.2137, 0.6783], ["O", 0.6675, 0.1986, 0.9099], ["Zn", 0.8663, 0.1297, 0.8718], ["O", 0.9966, 0.1027, 0.8493], ["O", 0.1872, 0.1509, 0.7465], ["O", 0.4285, 0.0288, 0.7508], ["Zn", 0.1864, 0.5157, 0.7614], ["Zn", 0.8985, 0.5898, 0.8228], ["O", 0.9972, 0.6477, 0.8601], ["O", 0.5042, 0.0182, 0.9593], ["O", 0.8428, 0.1485, 0.9602], ["O", 0.0658, 0.0897, 0.6929], ["O", 0.9448, 0.4562, 0.8082], ["O", 0.1696, 0.3466, 0.7819], ["O", 0.7479, 0.5945, 0.8014], ["Ta", 0.5338, 0.4941, 0.8801], ["O", 0.5327, 0.8518, 0.8123], ["O", 0.6099, 0.6806, 0.7025], ["Zn", 0.0232, 0.4458, 0.8455], ["O", 0.3672, 0.525, 0.7455], ["O", 0.4905, 0.8344, 0.9077], ["Zn", 0.8538, 0.5042, 0.6601], ["O", 0.6882, 0.1824, 0.7049], ["O", 0.0213, 0.5042, 0.6453], ["O", 0.3909, 0.4777, 0.9067], ["O", 0.4209, 0.3514, 0.8564], ["O", 0.2508, 0.377, 0.689], ["Ta", 0.8882, 0.3465, 0.7247], ["Zn", 0.331, 0.9968, 0.665], ["Zn", 0.1951, 0.7339, 0.8696], ["O", 0.7027, 0.642, 0.9076], ["Ta", 0.8987, 0.7948, 0.7779], ["O", 0.0082, 0.7942, 0.809], ["O", 0.0545, 0.5179, 0.7351], ["Zn", 0.3969, 0.2195, 0.7369], ["Zn", 0.9977, 0.8454, 0.6587], ["O", 0.8362, 0.6454, 0.7504], ["O", 0.9673, 0.9994, 0.6431], ["Zn", 0.5267, 0.3526, 0.6636], ["O", 0.2322, 0.1765, 0.9098], ["O", 0.6573, 0.331, 0.9614], ["O", 0.4671, 0.371, 0.7031], ["Ta", 0.3716, 0.8476, 0.9322], ["Zn", 0.6646, 0.1564, 0.6617], ["O", 0.7532, 0.8216, 0.7918], ["O", 0.4932, 0.9986, 0.645], ["O", 0.9201, 0.9343, 0.7433], ["O", 0.8761, 0.1399, 0.791], ["O", 0.3527, 0.1796, 0.6467], ["O", 0.9857, 0.3132, 0.6856], ["O", 0.6424, 0.9362, 0.7465], ["Ta", 0.8716, 0.6805, 0.8856], ["O", 0.571, 0.6625, 0.8595], ["O", 0.2899, 0.0625, 0.7033], ["O", 0.6774, 0.3326, 0.6458], ["O", 0.5144, 0.5025, 0.6454], ["Zn", 0.8075, 0.276, 0.7982], ["O", 0.8194, 0.9859, 0.9043], ["Ta", 0.0341, 0.168, 0.7699], ["O", 0.0088, 0.8145, 0.9114], ["Zn", 0.6344, 0.6637, 0.8197], ["Zn", 0.1717, 0.9996, 0.9316], ["O", 0.8562, 0.4721, 0.6999], ["O", 0.6697, 0.9931, 0.8599], ["Zn", 0.6355, 0.8312, 0.885], ["O", 0.1097, 0.8574, 0.7526], ["O", 0.6279, 0.1161, 0.8066], ["Zn", 0.694, 0.4592, 0.7688], ["O", 0.1682, 0.8619, 0.644], ["Zn", 0.9643, 0.6455, 0.7225], ["O", 0.8631, 0.6565, 0.9613], ["O", 0.3537, 0.7246, 0.9617], ["O", 0.774, 0.3332, 0.7558], ["O", 0.8313, 0.6652, 0.6456], ["O", 0.1442, 0.327, 0.6411], ["O", 0.4545, 0.9014, 0.6976], ["O", 0.0056, 0.002, 0.9588], ["O", 0.0097, 0.8124, 0.6989], ["O", 0.4945, 0.3505, 0.7663], ["O", 0.2659, 0.6992, 0.783], ["Ta", 0.5391, 0.0191, 0.8404], ["O", 0.324, 0.6156, 0.6919], ["Ta", 0.9323, 0.1206, 0.671], ["Zn", 0.6663, 0.6786, 0.6612], ["O", 0.7858, 0.9962, 0.6915], ["Ta", 0.1691, 0.474, 0.666], ["Ta", 0.4217, 0.5241, 0.7085], ["O", 0.3666, 0.0182, 0.9162], ["Zn", 0.7397, 0.8584, 0.7228], ["O", 0.8903, 0.5428, 0.9117], ["Ta", 0.029, 0.9666, 0.8365], ["Ta", 0.5577, 0.019, 0.7262], ["Zn", 0.6982, 0.9663, 0.7894], ["Ta", 0.536, 0.1868, 0.9339], ["O", 0.6928, 0.843, 0.9609], ["O", 0.82, 0.1504, 0.6418], ["O", 0.3534, 0.184, 0.9594], ["O", 0.427, 0.5734, 0.8069], ["Zn", 0.3831, 0.4183, 0.7818], ["O", 0.7115, 0.4927, 0.8669], ["O", 0.1703, 0.8435, 0.9591], ["Zn", 0.7177, 0.3195, 0.8758], ["O", 0.1945, 0.7216, 0.9119], ["O", 0.0334, 0.5323, 0.9621], ["O", 0.5165, 0.3366, 0.9135], ["Zn", 0.461, 0.7971, 0.6634], ["Ta", 0.3346, 0.3342, 0.9352], ["Zn", 0.2716, 0.8619, 0.767], ["O", 0.623, 0.8098, 0.6438], ["O", 0.3521, 0.851, 0.8431], ["Ta", 0.0216, 0.6612, 0.9387], ["O", 0.8724, 0.2994, 0.8635], ["O", 0.0343, 0.0194, 0.7945], ["Zn", 0.3416, 0.164, 0.8737], ["O", 0.2163, 0.584, 0.8453], ["O", 0.4991, 0.4786, 0.9603], ["O", 0.9585, 0.2257, 0.7383], ["O", 0.2005, 0.3362, 0.9592], ["O", 0.5185, 0.1545, 0.8596], ["Ta", 0.1054, 0.9796, 0.7227], ["Zn", 0.679, 0.5259, 0.9431], ["Ta", 0.3562, 0.691, 0.8174], ["O", 0.1973, 0.0117, 0.8516], ["O", 0.8769, 0.8135, 0.8574], ["O", 0.3002, 0.6294, 0.6409], ["Ta", 0.8415, 0.9955, 0.944]]}, "structure_after_r2scan": {"lattice_angstrom": [[9.567, 5.524, 0.0], [-9.567, 5.524, 0.0], [0.0, 0.0, 46.408]], "sites_fractional": [["Ga", 0.002, 0.5007, 0.6046], ["Ga", 0.1636, 0.8346, 0.6051], ["Ga", 0.9918, 0.9999, 0.6036], ["Ga", 0.1593, 0.3286, 0.6027], ["Ga", 0.3267, 0.6611, 0.6042], ["Ga", 0.333, 0.1666, 0.6048], ["Ga", 0.4987, 0.4997, 0.6056], ["Ga", 0.6601, 0.8328, 0.6044], ["Ga", 0.4946, 0.9985, 0.6043], ["Ga", 0.6626, 0.3317, 0.6049], ["Ga", 0.8284, 0.6656, 0.6043], ["Ga", 0.8285, 0.1659, 0.6026], ["N", 0.1641, 0.6685, 0.5906], ["N", 0.3302, 0.0004, 0.5907], ["N", 0.1644, 0.1636, 0.5909], ["N", 0.3299, 0.4956, 0.5909], ["N", 0.4921, 0.8308, 0.5907], ["N", 0.4983, 0.333, 0.5909], ["N", 0.6636, 0.6668, 0.5906], ["N", 0.8263, 0.9986, 0.5897], ["N", 0.6611, 0.1657, 0.5906], ["N", 0.8319, 0.4988, 0.5919], ["N", 0.9953, 0.8332, 0.591], ["N", 0.9952, 0.333, 0.5896], ["Ga", 0.1666, 0.6673, 0.5488], ["Ga", 0.333, 0.0001, 0.5488], ["Ga", 0.1668, 0.1661, 0.5487], ["Ga", 0.3336, 0.4997, 0.5488], ["Ga", 0.499, 0.8331, 0.5488], ["Ga", 0.4999, 0.3335, 0.5489], ["Ga", 0.6663, 0.6667, 0.5488], ["Ga", 0.8322, 0.9994, 0.5482], ["Ga", 0.6656, 0.1666, 0.5486], ["Ga", 0.8333, 0.4998, 0.5491], ["Ga", 0.9995, 0.8332, 0.5489], ["Ga", 0.9994, 0.3337, 0.5481], ["N", 0.0, 0.5, 0.5348], ["N", 0.1667, 0.8333, 0.5348], ["N", 0.0, 0.0, 0.5348], ["N", 0.1667, 0.3333, 0.5348], ["N", 0.3333, 0.6667, 0.5348], ["N", 0.3333, 0.1667, 0.5348], ["N", 0.5, 0.5, 0.5348], ["N", 0.6667, 0.8333, 0.5348], ["N", 0.5, 0.0, 0.5348], ["N", 0.6667, 0.3333, 0.5348], ["N", 0.8333, 0.6667, 0.5348], ["N", 0.8333, 0.1667, 0.5348], ["Ga", 0.0, 0.5, 0.4927], ["Ga", 0.1667, 0.8333, 0.4927], ["Ga", 0.0, 0.0, 0.4927], ["Ga", 0.1667, 0.3333, 0.4927], ["Ga", 0.3333, 0.6667, 0.4927], ["Ga", 0.3333, 0.1667, 0.4927], ["Ga", 0.5, 0.5, 0.4927], ["Ga", 0.6667, 0.8333, 0.4927], ["Ga", 0.5, 0.0, 0.4927], ["Ga", 0.6667, 0.3333, 0.4927], ["Ga", 0.8333, 0.6667, 0.4927], ["Ga", 0.8333, 0.1667, 0.4927], ["N", 0.1667, 0.6667, 0.4789], ["N", 0.3333, 1.0, 0.4789], ["N", 0.1667, 0.1667, 0.4789], ["N", 0.3333, 0.5, 0.4789], ["N", 0.5, 0.8333, 0.4789], ["N", 0.5, 0.3333, 0.4789], ["N", 0.6667, 0.6667, 0.4789], ["N", 0.8333, 1.0, 0.4789], ["N", 0.6667, 0.1667, 0.4789], ["N", 0.8333, 0.5, 0.4789], ["N", 0.0, 0.8333, 0.4789], ["N", 1.0, 0.3333, 0.4789], ["Ga", 0.1667, 0.6667, 0.4367], ["Ga", 0.3333, 1.0, 0.4367], ["Ga", 0.1667, 0.1667, 0.4367], ["Ga", 0.3333, 0.5, 0.4367], ["Ga", 0.5, 0.8333, 0.4367], ["Ga", 0.5, 0.3333, 0.4367], ["Ga", 0.6667, 0.6667, 0.4367], ["Ga", 0.8333, 1.0, 0.4367], ["Ga", 0.6667, 0.1667, 0.4367], ["Ga", 0.8333, 0.5, 0.4367], ["Ga", 0.0, 0.8333, 0.4367], ["Ga", 1.0, 0.3333, 0.4367], ["N", 0.0, 0.5, 0.4229], ["N", 0.1667, 0.8333, 0.4229], ["N", 0.0, 0.0, 0.4229], ["N", 0.1667, 0.3333, 0.4229], ["N", 0.3333, 0.6667, 0.4229], ["N", 0.3333, 0.1667, 0.4229], ["N", 0.5, 0.5, 0.4229], ["N", 0.6667, 0.8333, 0.4229], ["N", 0.5, 0.0, 0.4229], ["N", 0.6667, 0.3333, 0.4229], ["N", 0.8333, 0.6667, 0.4229], ["N", 0.8333, 0.1667, 0.4229], ["Ga", 0.0, 0.5, 0.3807], ["Ga", 0.1667, 0.8333, 0.3807], ["Ga", 0.0, 0.0, 0.3807], ["Ga", 0.1667, 0.3333, 0.3807], ["Ga", 0.3333, 0.6667, 0.3807], ["Ga", 0.3333, 0.1667, 0.3807], ["Ga", 0.5, 0.5, 0.3807], ["Ga", 0.6667, 0.8333, 0.3807], ["Ga", 0.5, 0.0, 0.3807], ["Ga", 0.6667, 0.3333, 0.3807], ["Ga", 0.8333, 0.6667, 0.3807], ["Ga", 0.8333, 0.1667, 0.3807], ["N", 0.1667, 0.6667, 0.3669], ["N", 0.3333, 1.0, 0.3669], ["N", 0.1667, 0.1667, 0.3669], ["N", 0.3333, 0.5, 0.3669], ["N", 0.5, 0.8333, 0.3669], ["N", 0.5, 0.3333, 0.3669], ["N", 0.6667, 0.6667, 0.3669], ["N", 0.8333, 1.0, 0.3669], ["N", 0.6667, 0.1667, 0.3669], ["N", 0.8333, 0.5, 0.3669], ["N", 0.0, 0.8333, 0.3669], ["N", 1.0, 0.3333, 0.3669], ["H", 0.3333, 1.0, 0.345], ["H", 0.1667, 0.1667, 0.345], ["H", 0.3333, 0.5, 0.345], ["H", 0.5, 0.8333, 0.345], ["H", 0.6667, 0.6667, 0.345], ["H", 0.6667, 0.1667, 0.345], ["H", 0.8333, 0.5, 0.345], ["H", 0.0, 0.8333, 0.345], ["H", 1.0, 0.3333, 0.345], ["Ga", 0.005, 0.5013, 0.0016], ["Ga", 0.1711, 0.8352, 0.9997], ["Ga", 0.0063, 0.0009, 0.0], ["Ga", 0.1711, 0.3345, 0.999], ["Ga", 0.3361, 0.6714, 0.0004], ["Ga", 0.3397, 0.1696, 0.9997], ["Ga", 0.4999, 0.4972, 0.9999], ["Ga", 0.6692, 0.8317, 0.0012], ["Ga", 0.5045, 0.0011, 0.9998], ["Ga", 0.6684, 0.3335, 0.001], ["Ga", 0.8395, 0.6661, 0.0007], ["Ga", 0.8367, 0.1672, 0.0003], ["N", 0.17, 0.6701, 0.0149], ["N", 0.3373, 0.0013, 0.0134], ["N", 0.171, 0.1676, 0.0134], ["N", 0.3356, 0.5034, 0.0132], ["N", 0.506, 0.8365, 0.0142], ["N", 0.5025, 0.3338, 0.015], ["N", 0.6697, 0.6644, 0.0132], ["N", 0.8385, 0.0002, 0.014], ["N", 0.6708, 0.1669, 0.0138], ["N", 0.8362, 0.4983, 0.0146], ["N", 0.0041, 0.8348, 0.0138], ["N", 0.0043, 0.333, 0.0133], ["Ga", 0.1674, 0.6677, 0.0562], ["Ga", 0.3337, 0.0003, 0.0555], ["Ga", 0.1674, 0.1669, 0.0555], ["Ga", 0.3336, 0.5005, 0.0555], ["Ga", 0.5007, 0.8341, 0.056], ["Ga", 0.5, 0.3332, 0.0562], ["Ga", 0.6668, 0.6659, 0.0556], ["Ga", 0.8343, 0.0001, 0.0559], ["Ga", 0.667, 0.1665, 0.0558], ["Ga", 0.8334, 0.4996, 0.0562], ["Ga", 0.0008, 0.8338, 0.0558], ["Ga", 0.0008, 0.3331, 0.0557], ["N", 0.0, 0.5, 0.0698], ["N", 0.1667, 0.8333, 0.0698], ["N", 0.0, 0.0, 0.0698], ["N", 0.1667, 0.3333, 0.0698], ["N", 0.3333, 0.6667, 0.0698], ["N", 0.3333, 0.1667, 0.0698], ["N", 0.5, 0.5, 0.0698], ["N", 0.6667, 0.8333, 0.0698], ["N", 0.5, 0.0, 0.0698], ["N", 0.6667, 0.3333, 0.0698], ["N", 0.8333, 0.6667, 0.0698], ["N", 0.8333, 0.1667, 0.0698], ["Ga", 0.0, 0.5, 0.1119], ["Ga", 0.1667, 0.8333, 0.1119], ["Ga", 0.0, 0.0, 0.1119], ["Ga", 0.1667, 0.3333, 0.1119], ["Ga", 0.3333, 0.6667, 0.1119], ["Ga", 0.3333, 0.1667, 0.1119], ["Ga", 0.5, 0.5, 0.1119], ["Ga", 0.6667, 0.8333, 0.1119], ["Ga", 0.5, 0.0, 0.1119], ["Ga", 0.6667, 0.3333, 0.1119], ["Ga", 0.8333, 0.6667, 0.1119], ["Ga", 0.8333, 0.1667, 0.1119], ["N", 0.1667, 0.6667, 0.1257], ["N", 0.3333, 1.0, 0.1257], ["N", 0.1667, 0.1667, 0.1257], ["N", 0.3333, 0.5, 0.1257], ["N", 0.5, 0.8333, 0.1257], ["N", 0.5, 0.3333, 0.1257], ["N", 0.6667, 0.6667, 0.1257], ["N", 0.8333, 1.0, 0.1257], ["N", 0.6667, 0.1667, 0.1257], ["N", 0.8333, 0.5, 0.1257], ["N", 0.0, 0.8333, 0.1257], ["N", 1.0, 0.3333, 0.1257], ["Ga", 0.1667, 0.6667, 0.1679], ["Ga", 0.3333, 1.0, 0.1679], ["Ga", 0.1667, 0.1667, 0.1679], ["Ga", 0.3333, 0.5, 0.1679], ["Ga", 0.5, 0.8333, 0.1679], ["Ga", 0.5, 0.3333, 0.1679], ["Ga", 0.6667, 0.6667, 0.1679], ["Ga", 0.8333, 1.0, 0.1679], ["Ga", 0.6667, 0.1667, 0.1679], ["Ga", 0.8333, 0.5, 0.1679], ["Ga", 0.0, 0.8333, 0.1679], ["Ga", 1.0, 0.3333, 0.1679], ["N", 0.0, 0.5, 0.1817], ["N", 0.1667, 0.8333, 0.1817], ["N", 0.0, 0.0, 0.1817], ["N", 0.1667, 0.3333, 0.1817], ["N", 0.3333, 0.6667, 0.1817], ["N", 0.3333, 0.1667, 0.1817], ["N", 0.5, 0.5, 0.1817], ["N", 0.6667, 0.8333, 0.1817], ["N", 0.5, 0.0, 0.1817], ["N", 0.6667, 0.3333, 0.1817], ["N", 0.8333, 0.6667, 0.1817], ["N", 0.8333, 0.1667, 0.1817], ["Ga", 0.0, 0.5, 0.2239], ["Ga", 0.1667, 0.8333, 0.2239], ["Ga", 0.0, 0.0, 0.2239], ["Ga", 0.1667, 0.3333, 0.2239], ["Ga", 0.3333, 0.6667, 0.2239], ["Ga", 0.3333, 0.1667, 0.2239], ["Ga", 0.5, 0.5, 0.2239], ["Ga", 0.6667, 0.8333, 0.2239], ["Ga", 0.5, 0.0, 0.2239], ["Ga", 0.6667, 0.3333, 0.2239], ["Ga", 0.8333, 0.6667, 0.2239], ["Ga", 0.8333, 0.1667, 0.2239], ["N", 0.1667, 0.6667, 0.2376], ["N", 0.3333, 1.0, 0.2376], ["N", 0.1667, 0.1667, 0.2376], ["N", 0.3333, 0.5, 0.2376], ["N", 0.5, 0.8333, 0.2376], ["N", 0.5, 0.3333, 0.2376], ["N", 0.6667, 0.6667, 0.2376], ["N", 0.8333, 1.0, 0.2376], ["N", 0.6667, 0.1667, 0.2376], ["N", 0.8333, 0.5, 0.2376], ["N", 0.0, 0.8333, 0.2376], ["N", 1.0, 0.3333, 0.2376], ["H", 0.3333, 1.0, 0.2596], ["H", 0.1667, 0.1667, 0.2596], ["H", 0.3333, 0.5, 0.2596], ["H", 0.5, 0.8333, 0.2596], ["H", 0.6667, 0.6667, 0.2596], ["H", 0.6667, 0.1667, 0.2596], ["H", 0.8333, 0.5, 0.2596], ["H", 0.0, 0.8333, 0.2596], ["H", 1.0, 0.3333, 0.2596], ["Zn", 0.2214, 0.2129, 0.6645], ["O", 0.666, 0.196, 0.91], ["Zn", 0.8463, 0.1166, 0.8708], ["O", 0.9801, 0.0898, 0.8505], ["O", 0.1727, 0.1515, 0.7454], ["O", 0.4072, 0.9904, 0.7519], ["Zn", 0.0742, 0.4842, 0.7769], ["Zn", 0.8947, 0.5914, 0.821], ["O", 0.9851, 0.6264, 0.8596], ["O", 0.502, 0.014, 0.9597], ["O", 0.8408, 0.1455, 0.9605], ["O", 0.0709, 0.1042, 0.6918], ["O", 0.9427, 0.4504, 0.8078], ["O", 0.1377, 0.3387, 0.7817], ["O", 0.7323, 0.58, 0.8033], ["Ta", 0.5242, 0.4867, 0.8804], ["O", 0.5069, 0.8504, 0.8108], ["O", 0.5975, 0.6885, 0.7004], ["Zn", 0.0102, 0.4515, 0.8493], ["O", 0.3779, 0.5074, 0.7452], ["O", 0.4864, 0.8287, 0.909], ["Zn", 0.8481, 0.4998, 0.659], ["O", 0.6646, 0.1739, 0.7054], ["O", 0.0186, 0.5038, 0.6447], ["O", 0.3839, 0.4707, 0.9076], ["O", 0.4094, 0.3457, 0.8568], ["O", 0.2791, 0.3937, 0.6805], ["Ta", 0.8555, 0.3434, 0.7268], ["Zn", 0.3236, 0.9904, 0.6648], ["Zn", 0.1847, 0.7244, 0.8714], ["O", 0.6977, 0.6343, 0.9082], ["Ta", 0.8859, 0.8, 0.7769], ["O", 0.9959, 0.7894, 0.8074], ["O", 0.0111, 0.5117, 0.7401], ["Zn", 0.3789, 0.2582, 0.7383], ["Zn", 0.9913, 0.8447, 0.6588], ["O", 0.8044, 0.6506, 0.7505], ["O", 0.9673, 0.0025, 0.6431], ["Zn", 0.5157, 0.3473, 0.6657], ["O", 0.226, 0.169, 0.9103], ["O", 0.6536, 0.3248, 0.9617], ["O", 0.4734, 0.3806, 0.7052], ["Ta", 0.3668, 0.8421, 0.9331], ["Zn", 0.6571, 0.1574, 0.6628], ["O", 0.7426, 0.8185, 0.7948], ["O", 0.4884, 0.9977, 0.6448], ["O", 0.9091, 0.9466, 0.7454], ["O", 0.8573, 0.1262, 0.7931], ["O", 0.3499, 0.1753, 0.6455], ["O", 0.9876, 0.3174, 0.687], ["O", 0.6316, 0.9274, 0.7461], ["Ta", 0.8615, 0.6682, 0.8856], ["O", 0.5652, 0.6566, 0.8605], ["O", 0.2718, 0.0311, 0.7025], ["O", 0.6681, 0.3294, 0.6458], ["O", 0.5207, 0.5003, 0.6446], ["Zn", 0.8036, 0.2571, 0.8108], ["O", 0.8093, 0.982, 0.9041], ["Ta", 0.0073, 0.1575, 0.7689], ["O", 0.002, 0.8036, 0.9111], ["Zn", 0.6181, 0.6504, 0.8197], ["Zn", 0.1632, 0.9887, 0.9307], ["O", 0.837, 0.4696, 0.6991], ["O", 0.6502, 0.9812, 0.86], ["Zn", 0.627, 0.8238, 0.8854], ["O", 0.0877, 0.8537, 0.7515], ["O", 0.6127, 0.1162, 0.8086], ["Zn", 0.6598, 0.4402, 0.7732], ["O", 0.1597, 0.8569, 0.6441], ["Zn", 0.9212, 0.6426, 0.7212], ["O", 0.8583, 0.6503, 0.9614], ["O", 0.3483, 0.7206, 0.9628], ["O", 0.7373, 0.3301, 0.7558], ["O", 0.8295, 0.6638, 0.6451], ["O", 0.1185, 0.3032, 0.6418], ["O", 0.4442, 0.8808, 0.6969], ["O", 0.0006, 0.9971, 0.9587], ["O", 0.9692, 0.8171, 0.6996], ["O", 0.4606, 0.334, 0.7737], ["O", 0.2283, 0.6806, 0.7862], ["Ta", 0.5196, 0.0084, 0.8408], ["O", 0.2697, 0.5862, 0.699], ["Ta", 0.9288, 0.1267, 0.6707], ["Zn", 0.6645, 0.6772, 0.6606], ["O", 0.7845, 0.0019, 0.6917], ["Ta", 0.161, 0.4741, 0.6684], ["Ta", 0.4175, 0.527, 0.708], ["O", 0.3605, 0.0113, 0.9173], ["Zn", 0.7369, 0.8598, 0.7217], ["O", 0.8873, 0.5344, 0.9117], ["Ta", 0.0178, 0.9605, 0.8357], ["Ta", 0.538, 0.0015, 0.726], ["Zn", 0.6761, 0.9551, 0.7885], ["Ta", 0.5323, 0.1816, 0.934], ["O", 0.6911, 0.8424, 0.9613], ["O", 0.8118, 0.1527, 0.6422], ["O", 0.3527, 0.1806, 0.9599], ["O", 0.4143, 0.5725, 0.8088], ["Zn", 0.3475, 0.4133, 0.7834], ["O", 0.6994, 0.4809, 0.8681], ["O", 0.1641, 0.837, 0.9594], ["Zn", 0.6924, 0.302, 0.8744], ["O", 0.189, 0.7124, 0.9131], ["O", 0.0289, 0.5264, 0.9627], ["O", 0.5103, 0.3304, 0.9142], ["Zn", 0.4737, 0.8131, 0.6609], ["Ta", 0.3292, 0.3269, 0.9358], ["Zn", 0.2388, 0.8374, 0.766], ["O", 0.6313, 0.8152, 0.6431], ["O", 0.3346, 0.8393, 0.8448], ["Ta", 0.0154, 0.6531, 0.939], ["O", 0.8446, 0.2814, 0.8567], ["O", 0.0264, 0.02, 0.7947], ["Zn", 0.3266, 0.1573, 0.8734], ["O", 0.2058, 0.573, 0.8478], ["O", 0.4942, 0.473, 0.9608], ["O", 0.9243, 0.2203, 0.7399], ["O", 0.1961, 0.3293, 0.9599], ["O", 0.4982, 0.1412, 0.8616], ["Ta", 0.1052, 0.9851, 0.721], ["Zn", 0.6731, 0.5185, 0.9433], ["Ta", 0.3353, 0.6839, 0.8182], ["O", 0.1849, 0.0051, 0.8512], ["O", 0.8735, 0.8018, 0.8575], ["O", 0.307, 0.6334, 0.6438], ["Ta", 0.8378, 0.9931, 0.9437]]}, "definitions": "The barrier for holes is the channel's valence edge less the insulator's, and that for electrons is the insulator's conduction edge less the channel's. By our own rule, the glass's valence edge passes over one filled level for every 20 anions, which in oxides usually puts it 0.2 to 0.7 eV under the highest, and with nitrogen can put it further. Its conduction edge passes over up to as many empty levels that are spread over fewer than ten atoms.", "run_times": ["r²SCAN and HSE06 on the channel's crystal (4 atoms): 11 s on 16 vCPUs (Intel Xeon).", "melt, quench and vibrations of the glass with PET-MAD, 6 runs (117 atoms): 2,397 to 2,559 s each on 4 vCPUs (AMD EPYC).", "r²SCAN relaxation of the glass in the DFT code, 6 runs (117 atoms): 251 to 1,018 s each on 16 vCPUs (AMD EPYC, Intel Xeon).", "levels of the glass in the DFT code, once with HSE06 and twice with dielectric-dependent PBE0, 6 runs (117 atoms): 317 to 947 s each on 16 vCPUs (AMD EPYC, Intel Xeon).", "melt and quench of the insulator on the channel with PET-MAD, 10 runs (294 atoms): 1,583 to 2,956 s each on 16 vCPUs (AMD EPYC).", "r²SCAN relaxation of the stack in the DFT code, 10 runs (384 atoms): 412 to 1,268 s each on 16 vCPUs (AMD EPYC, Intel Xeon)."]}